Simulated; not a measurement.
{"formula": "Y6AgZn5", "space_group": "Cmmm", "property": "Bader charges", "method": {"name": "r²SCAN, with Bader's analysis of the density", "program": "our DFT code", "known_error": "In our tests on over 100 crystals, our DFT code's and VASP's mean charges of an element differed by 0.01 e in the median, and by about 0.3 e at most, in perchlorates, where our DFT code's match a calculation with all the electrons."}, "notes": ["Sites are numbered by element in the order of the structure's list, and are given only where an element's atoms differ by 0.05 e or more.", "A Bader charge is not an oxidation state: in a salt it's usually smaller, and in an alloy it also counts how the atoms share the space.", "Our own script averages the atoms' charges, and gives any maximum of the density on a bond between two like atoms of a non-metal or metalloid to those atoms.", "Electrons between the atoms, as in an electride, count as an atom's unless the density has a maximum there."], "values": {"mean_charges_e": {"Y": 1.51, "Ag": -1.65, "Zn": -1.48}, "charges_of_unlike_sites_e": {"Zn1": -1.49, "Zn2": -1.45, "Zn3": -1.51}, "mean_basin_volumes_Å3": {"Y": 17.5, "Ag": 30.6, "Zn": 27.7}}, "structure": {"cell": {"a": 5.051, "b": 15.152, "c": 7.17}, "sites": [["Y", "4k", 0, 0, 0.2538], ["Y", "8n", 0, 0.332, 0.252], ["Ag", "2b", 0.5, 0, 0], ["Zn", "2c", 0.5, 0, 0.5], ["Zn", "4i", 0, 0.1681, 0], ["Zn", "4j", 0, 0.167, 0.5]], "relaxed_in": "r²SCAN", "starting_structure": "a calculated one from the Alexandria database"}, "ground_state": {"method": "r²SCAN", "program": "our DFT code", "energy_above_hull_meV_per_atom": 2, "magnetic_order": "none"}, "run_times": {"this_property": ["Our DFT code, r²SCAN single point with Bader charges (12 atoms, 320 k-points): 12 s on 16 vCPUs (AMD EPYC)."]}}